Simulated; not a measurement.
{"film": "CoAl", "face": "CoAl(110)", "precursor": "Co(tmeda)Cl2", "co_reactants": ["Al(C2H5)3"], "abbreviations": {"tmeda": "tetramethylethylenediamine, C6H16N2"}, "about": "A calculated cycle of thermal atomic layer deposition (ALD), in growth on one face of the film itself, so it says nothing of nucleation on another material. Its values are calculated, and use a measurement only where they say so. The precursor and the process may never have been tried, and volatility wasn't calculated. * marks an adsorbed species, (g) a gas and (s) a solid. Formulas show which atoms are joined, and no multiple bonds.", "caveat": "In rev-vdW-DF2's tests of this slab with Cl, CO and an adatom, a finer k-mesh than the energies' moved an energy of adsorption by up to 0.02 eV (0.8%), a wider cell (where the site was the same) by 0.006 eV (0.3%), and more held layers by 0.04 eV (1.9%), where the percentages are of those energies' mean size. The clean slab has no moment in rev-vdW-DF2, but r²SCAN+rVV10 has a magnetic state that is 41 meV an atom lower, which isn't used.", "series": ["Thermal ALD on CoAl(110) with Al(C2H5)3, in which the metal's precursor changes", "Thermal ALD on CoAl(110) from Co(tmeda)Cl2, in which the co-reactant changes", "Thermal ALD from Co(tmeda)Cl2 and Al(C2H5)3, in which the film or its face changes"], "conditions": "Co(tmeda)Cl2 at 10 Pa for 2 s, then Al(C2H5)3 at 100 Pa for 10 s, each followed by 5 s in vacuum. Single Al(C2H5)3 units are in equilibrium with larger molecules, which are taken to land as such units with no barrier.", "method": {"slab": "The slab was cut from the crystal at rev-vdW-DF2's lattice (a = 2.839 Å), and is 6.2 Å thick, with its lowest 50% of atoms held and Al and Co outermost. It's the face that NiAl and RhAl have lowest in rev-vdW-DF2, and its surface energy is 5% above that of CoAl's own lowest, (210), at the middle of the film's range of chemical potentials.", "dft": "Plane-wave PAW DFT in our DFT code. Each adsorbed fragment and each step was calculated alone on a slab about 11 to 14 Å wide. Learned potentials proposed poses and paths, and rev-vdW-DF2 gave the structures and the adsorbates' harmonic vibrations. r²SCAN+rVV10, optB88-vdW and RPBE are single points on those. optB88-vdW is close kin to rev-vdW-DF2, so their agreement shows little. RPBE has no dispersion, and can leave a molecule unbound on those structures, which acts as a false barrier to its landing, so its kinetics means little for bulky precursors. r²SCAN+rVV10 would make this slab a magnet, so for states with a moment it ran without spin, and rev-vdW-DF2's change with spin was added. ", "network": "The steps were listed by rule: the loss of each ligand, the scissions of small fragments, chosen transfers of H and of ligands, and the ways to volatile products. A step outside that list may be faster. A metal complex or silane that any of our cycles doses is taken only in the pose in which it lands, even where a step makes it on the face. Some have a form that is lower by 0.2 to about 2 eV, so such a step can be far too slow. A larger ligand breaks down only by the one or two routes that a rough search with the learned potential PET-MAD found easiest, and takes H in one order. That choice matters: for one Ru precursor, adding other cycles' carbon fragments cut the growth 7 to 600 times, and the precursor's own deposition thousands of times. The co-reactant by itself runs on all this cycle's steps, which depend on the precursor's ligands, so its own deposit, and whether growth counts as self-limited, can differ greatly between cycles on one face.", "rates": "Harmonic transition-state theory, on the adsorbates' own modes less a saddle's lowest, with those under 50 cm⁻¹ raised to that, and ideal gases with their full entropy. There's no tunnelling, and equivalent paths count once. Diffusion and a molecule's landing in its adsorbed state are assumed to have no barrier. An atom joins or leaves a solid, with no barrier, as a bare adatom. On a flat face a lone one usually lies well above the solid, so the last ligand may leave more easily at a real step or island. A metal atom can also do so with one of the face's O, as at a kink, and in a further run with one halogen. Either can give etching, which may or may not be real. Where DFT's layers of a compound film's own elements, or of Al or Zn, gather into islands, atoms also pass straight between those and the solids, which can speed etching as well as growth, though a step's values are a lone adatom's. Other atoms first have to leave theirs.", "simulation": "Our own mean-field rate equations, with 15 sites a nm² and nothing fitted to measurements, ran from the clean face for up to 100 cycles. Residues can go on building up for thousands, so even a growth that isn't marked as still changing may later fall, or stop. By-products never return, one with a metal, Si or B but no C or H leaves no faster than its vapour pressure in that functional allows (where it isn't also a reactant, and the calculated solids and 100 Pa of O2 can make it up; RPBE's is often many powers of ten above the others', and can give false etching), and the face keeps its structure. In a cycle, residues stay on top and block the face, and a solid that their chemical potentials favour is only noted. The precursor was also run by itself, on the steps that all its cycles on this face share, and once more with its metal's carbides, nitrides, oxides and phosphides free to grow and one atomic layer of the film within reach. Any carbon of its own can also become graphite, with no barrier, in a third such run, and in no other. In those three its own O, and its N except on a nitride, are crowded as its other fragments are. No other solid has a surface of its own, so the model can miss the growth of an oxide that ends a real window. The cycles ended sooner only where they repeated exactly, or were very slow to integrate. Any others are marked as still changing if their deposit varied by over 5% plus 0.005 atoms a nm² in the last 30, unless they swing. A swing's mean can depend on the time steps. The metal and each calculated compound of the film's two elements can grow, with no barrier to nucleation or to mixing, though a bare metal atom reaches a compound only through its pure solid, and one atomic layer of the earlier film can react in each cycle, or in the whole of a reactant's run by itself. Many windows rest on that depth. Bare foreign adatoms that are under 1e-20 a site name no solid, unless the face also holds islands of them, or bare carbon chains.", "crowding": "A fragment's binding weakens as in DFT's layers of it, or of one with the same two or more atoms other than H, and steeply beyond the densest, which a small cell can make too sharp for a large ligand. Any other, and NH3, is raised by the layer's spreading pressure times its van der Waals footprint, and if it's volatile by at most its binding. Any attraction in DFT's layers is left out, unless single atoms gather into islands. A gas with a calculated vapour pressure counts as volatile above 1e-4 Pa, a sharp switch that can itself start or stop the growth. Only this cycle's own layers lend their curves, so another cycle on this face may crowd the same fragment differently. A molecule that may lie on top of the layer takes almost no room, so one that evaporates slowly can pile up past a layer. A metal complex's saddle is raised as its reactants are, and any other by the mean of its two sides. There are no hydrogen bonds between unlike species, so NH3 and H2O are hindered too much. In 5678 of our rev-vdW-DF2 calculations of a fragment or a saddle in a layer of another, made after this rule was chosen, the mean rise was 0.52 eV, and 0.80 eV by this rule, whose mean error was 0.50 eV (77% of the rises' mean size). 40% of those layers were of O, CO, Cl or F, and 75% on pure metals. A full layer can jam, since a step's products need their whole size in it, which can give a false lack of growth. Growth can be very sensitive to those sizes: making one residue 7% smaller cut one cycle's a hundredfold, and giving fragments that differ only in H their own sizes, in place of one, moved some onsets by over 200 K, in several functionals alike. The model also assumes that H crowds only H, that bare metal atoms crowd only each other, that a co-reactant's own O, N, halogen, Si, B, Al or Zn species crowd only each other (but for O beside a halide or oxide precursor), and that all the rest crowd each other. In DFT's layers those groups do crowd each other. The assumption stands in for a real layer's defects and for reactions on top of it, so the groups' amounts can add up to more than a real face holds. One further run has a single group. Where a layer was calculated in two cells, and its lone fragment binds more strongly in the wider one than in the narrower, that gain is left out, as is any smaller repulsion."}, "checks_against_measurements": ["This model missed our pass mark against published processes (70% of each outcome right, and temperatures within 50 K, better than guessing their median and 75% in order). So did an earlier version, whose cases guided its changes. It ran at its own doses, on flat faces, and is fitted to no case, but wasn't built blind to any. Growth counted, self-limited or not, at any temperature that the paper tried, unless one foreign solid stayed favoured. The figures are rev-vdW-DF2's. Its new cases are too few for a pass. Of 6 processes that grew the metal, it grew it in 3, but all of those are just old cases with one more dose. In 6 that grew an oxide or a nitride, it grew no metal, but nothing else either. For 7 precursors, its temperatures of decomposition were a mean 219 K from the published ones (42% of the absolute temperature; +162 K with its sign), or 120 K (23%; +40 K) if their carbon can become graphite, against 85 K for guessing their median. Many of the published ones are only upper bounds, and one is disputed. On the old cases, which are no test of the changes, it grew the metal in 19 of the 24 that did (RPBE in 4, and rev-vdW-DF2 in 2 if every adsorbate crowds every other), and wrongly in 3 of the 11 that didn't. It was off by 78 K (16%; +58 K) in 18 lowest reported temperatures of growth, against 47 K for guessing, and by 267 K (50%; +255 K) in 8 of decomposition, or 126 K (24%; +37 K) with graphite, against 86 K. Temperatures outside 50 to 650 °C count as those ends, and without graphite 9 of the 15 precursors didn't decompose below 650 °C. Most of the processes that grew the metal burn the ligands of Ru, Rh or Ir, and none confirms the model's growth from a chloride, or of a silicide or an aluminide.", "Against the tabulated enthalpies of 26 whole reactions of 12 precursors (halides, carbonyls and RuO₄), for each molecule of precursor, the mean absolute error was 1.57 eV (47% of the mean size) in rev-vdW-DF2, 1.59 (47%) in r²SCAN+rVV10, 1.94 (57%) in optB88-vdW and 1.76 (52%) in RPBE. Every one was too far uphill in every method, so the methods' spread doesn't show this error. VASP repeated three of them in all but RPBE, and was a further 0.05 to 0.36 eV uphill (2% to 13% of the error). In rev-vdW-DF2, 93 differences between them of over 0.3 eV (5.1 on average) were 15% off, and 95% had the right sign. So rev-vdW-DF2 missed our pass mark (0.5 eV and 15%). For 3 that burn two precursors' ligands, the mean absolute error was 5.53 eV (8.9% of the mean size) in rev-vdW-DF2, 4.46 (7.1%) in r²SCAN+rVV10, 5.67 (9.1%) in optB88-vdW and 4.88 (7.8%) in RPBE. So rev-vdW-DF2 missed our pass mark (the same).", "Against 15 barriers of small molecules on Ru, Rh, Ir and NiAl, derived from measurements (three are those of functionals that match molecular beams, one of them RPBE), the mean absolute error was 0.41 eV (46% of the mean size) in rev-vdW-DF2, 0.50 (55%) in r²SCAN+rVV10, 0.35 (39%) in optB88-vdW and 0.16 (18%) in RPBE. On average rev-vdW-DF2 put the 7 from the gas 0.56 eV (77%) too low, the 5 splittings on the surface 0.29 eV (31%) too low and the 3 recombinations 0.28 eV (22%) too high. In rev-vdW-DF2, 29 differences between them of over 0.2 eV (0.87 on average) were 58% off, and 86% had the right sign. So rev-vdW-DF2 missed our pass mark (0.2 eV and 25%, with differences under 50% off and 85% right in sign). RPBE met it. Trends between faces are barely tested. No measured case had a halogen, a precursor or a large ligand, or was on Mo or a silicide.", "Against 9 binding energies of H, O and small molecules on Ru, Rh and Ir, derived from measurements, the mean absolute error was 0.33 eV (29% of the mean size) in rev-vdW-DF2, 0.49 (43%) in r²SCAN+rVV10, 0.33 (29%) in optB88-vdW and 0.29 (25%) in RPBE. In rev-vdW-DF2, all of them were too strong. RPBE's error is mostly that of NH₃ and two alkanes, which it binds too weakly or not at all. In rev-vdW-DF2, 7 differences between them of over 0.2 eV (0.61 on average) were 25% off, and 100% had the right sign. So rev-vdW-DF2 missed our pass mark (0.2 eV and 25%, with differences under 50% off and 85% right in sign). Trends between faces are barely tested. No measured case had a halogen, a precursor or a large ligand, or was on Mo or a compound."], "this_network": {"fragments": 105, "steps": {"with a saddle": 137, "with no saddle on their lowest proposed path": 7, "with an estimated top": 8, "dropped, since a fragment of theirs falls apart by itself": 1}, "layers": 17}, "how_steps_are_given": "Each functional's list is the reaction energy and the barrier (electronic, in eV), and log10 of the rate constant per second at 200, 300 and 400 °C. All are for the bare face, and count from reactants that lie apart, so crowding changes them. A rate is the constant times each reactant's coverage, and a landing's is for one site at its dose's pressure. The bonds and the prefactor are rev-vdW-DF2's, and the prefactor goes with the electronic barrier at 300 °C. The lists of fastest steps rank only scissions, chosen transfers and desorption, and not additions or most other reverse steps, which may be faster.", "cycle": {"simulation": "rev-vdW-DF2's at 400 °C", "outcome": "the cycles deposit an excess of the co-reactant's metal, with solid C favoured; the co-reactant by itself, from the clean face, goes on depositing its own metal", "route": "A closed route for one unit of film, which doesn't run at any useful rate. It's pieced together from the commonest steps in any of that simulation's cycles, with a preference for taking up a co-reactant and for ordinary by-products.", "net": {"reaction": "Co(tmeda)Cl2(g) + 3 Al(C2H5)3(g) → CoAl(s) + 2 AlCl(g) + 11 C2H4(g) + 2 HCN(g) + 15/2 H2(g)", "electronic energy, and free energy at 200, 300 and 400 °C with each gas at 1 bar, in eV": {"rev-vdW-DF2": [13.52, -0.95, -3.47, -5.98], "r²SCAN+rVV10": [16.76, 2.3, -0.22, -2.73], "optB88-vdW": [13.42, -1.05, -3.56, -6.07], "RPBE": [11.1, -3.37, -5.89, -8.4]}, "agreement": "The functionals agree on the sign at 300 °C, where they differ by up to 5.67 eV, or 173% of its mean size.", "by_other_methods": {"about": "Enthalpy at 298 K, partly from measurement. The gases and the solid's free atoms are in each method, in Gaussians, with rev-vdW-DF2's vibrations. The atoms condense by their elements' measured enthalpies of sublimation (CRC Handbook, 2000), and a compound forms from its elements in rev-vdW-DF2. It has no spin–orbit coupling, whose lowering of a heavy atom would put deposition further downhill. No rate or simulation uses it. Against the tabulated enthalpies of 12 reductions of gaseous halides and oxides by H₂, the mean absolute error was 0.46 eV (20% of the mean size) in ωB97M-V, 0.55 (23%) in ωB97M(2) and 0.35 (15%) in CCSD(T). So ωB97M-V missed our pass mark (0.5 eV and 15%). On the 26 reactions by which the slabs' methods were checked, the mean absolute error was 0.72 eV (21% of the mean size) in ωB97M-V, 0.85 (25%) in ωB97M(2) and 0.32 (9.4%) in CCSD(T). On the 3 that burn ligands, the mean absolute error was 1.68 eV (2.7% of the mean size) in ωB97M-V, 1.68 (2.7%) in ωB97M(2) and 0.32 (2.1%) in CCSD(T) (on the 1 that gave a value). No scored case had Rh or Ir. The double hybrid ωB97M(2) can break down on Ni and Co complexes: it gives 4.0 eV for Ni(CO)4 → Ni + 4 CO, over twice CCSD(T)'s 1.9. No scored case had Co.", "enthalpy_at_25_°C_eV": {"ωB97M-V": 12.72, "ωB97M(2)": 12.83}}}, "doses": [{"dose": "Co(tmeda)Cl2", "sum": "Co(tmeda)Cl2(g) + 3 Al* → CoAl(s) + 2 AlCl* + 2 HCN(g) + 7 H2(g) + 2 C2*", "steps": [{"step": "Co(tmeda)Cl2(g) → Co(tmeda)Cl2*", "rev-vdW-DF2": [-2.05, 0.0, 3.7, 3.7, 3.6], "r²SCAN+rVV10": [0.0, 3.7, 3.7, 3.6], "optB88-vdW": [-2.04, 0.0, 3.7, 3.7, 3.6], "RPBE": [-0.16, 0.0, -1.1, -1.3, -1.3]}, {"step": "Co(tmeda)Cl2* → Co(tmeda)Cl* + Cl*", "rev-vdW-DF2": [-0.96, 0.02, 12.3, 12.3, 12.3], "r²SCAN+rVV10": [0.0, 12.7, 12.6, 12.6], "optB88-vdW": [-0.93, 0.02, 12.2, 12.3, 12.3], "RPBE": [-0.85, 0.04, 12.1, 12.1, 12.2], "bonds_at_the_saddle": "Co–Cl 2.83 Å", "log10_prefactor": 12.5}, {"step": "Co(tmeda)Cl* → Co(tmeda)* + Cl*", "rev-vdW-DF2": [0.04, 12.3, 12.4, 12.5], "r²SCAN+rVV10": [11.4, 11.6, 11.8], "optB88-vdW": [-0.66, 0.04, 12.4, 12.5, 12.5], "RPBE": [-0.79, 0.0, 12.8, 12.8, 12.8], "bonds_at_the_saddle": "Co–Cl 2.93 Å", "log10_prefactor": 12.8}, {"step": "Co(tmeda)* → Co(CH3N(CH2)CH2CH2N(CH3)CH3)* + H*", "rev-vdW-DF2": [-0.01, 0.91, 4.5, 5.9, 6.9], "r²SCAN+rVV10": [0.87, 4.9, 6.2, 7.2], "optB88-vdW": [0.17, 3.3, 4.9, 6.1], "RPBE": [0.4, 1.17, 1.7, 3.6, 5.0], "bonds_at_the_saddle": "C–H 1.49 Å", "log10_prefactor": 13.9}, {"step": "Co(CH3N(CH2)CH2CH2N(CH3)CH3)* → Co* + CH3N(CH2)CH2CH2N(CH3)CH3*", "note": "Its top is the highest of several saddles.", "rev-vdW-DF2": [0.44, 1.47, -1.9, 0.8, 2.8], "r²SCAN+rVV10": [1.78, -5.2, -1.9, 0.4], "optB88-vdW": [0.48, 1.42, -1.4, 1.3, 3.1], "RPBE": [0.57, 1.3, -0.1, 2.3, 4.0], "bonds_at_the_saddle": "Co–N 3.58 Å", "log10_prefactor": 13.7}, {"step": "CH3N(CH2)CH2CH2N(CH3)CH3* → CH3N(CH)CH2CH2N(CH3)CH3* + H*", "rev-vdW-DF2": [-0.47, 0.24, 11.5, 11.8, 12.0], "r²SCAN+rVV10": [-0.5, 0.27, 11.3, 11.6, 11.9], "optB88-vdW": [-0.42, 0.28, 11.1, 11.5, 11.8], "RPBE": [-0.61, 0.29, 11.0, 11.4, 11.7], "bonds_at_the_saddle": "C–H 1.64 Å", "log10_prefactor": 14.0}, {"step": "CH3N(CH)CH2CH2N(CH3)CH3* → CH3N(CH)CH2CH2N(CH2)CH3* + H*", "rev-vdW-DF2": [-0.24, 0.91, 3.5, 5.0, 6.0], "r²SCAN+rVV10": [-0.45, 0.71, 5.6, 6.7, 7.5], "optB88-vdW": [-0.08, 1.06, 1.9, 3.6, 4.8], "RPBE": [0.36, 1.34, -1.1, 1.2, 2.7], "bonds_at_the_saddle": "C–H 1.50 Å", "log10_prefactor": 12.9}, {"step": "CH3N(CH)CH2CH2N(CH2)CH3* → CH3N(C)CH2CH2N(CH2)CH3* + H*", "rev-vdW-DF2": [-1.38, 11.8, 12.2, 12.5], "r²SCAN+rVV10": [-1.43, 0.29, 11.5, 12.0, 12.3], "optB88-vdW": [-1.35, 11.8, 12.3, 12.6], "RPBE": [-1.53, 13.0, 13.1, 13.1], "bonds_at_the_saddle": "C–H 1.43 Å", "log10_prefactor": 14.5}, {"step": "CH3N(C)CH2CH2N(CH2)CH3* → CH3N(C)CH2CH2N(CH)CH3* + H*", "rev-vdW-DF2": [-0.37, 0.23, 11.7, 12.0, 12.2], "r²SCAN+rVV10": [-0.35, 0.24, 11.5, 11.8, 12.1], "optB88-vdW": [-0.35, 11.3, 11.7, 11.9], "RPBE": [-0.35, 0.27, 11.3, 11.6, 11.9], "bonds_at_the_saddle": "C–H 1.64 Å", "log10_prefactor": 14.0}, {"step": "CH3N(C)CH2CH2N(CH)CH3* → CH3N(C)CH2CH2N(C)CH3* + H*", "note": "Its lowest proposed path had no saddle. Any further barrier is the height of a pose on that path over the lowest one.", "rev-vdW-DF2": [0.01, 13.0, 13.1, 13.1], "r²SCAN+rVV10": [-1.06, 0.0, 13.0, 13.1, 13.1], "optB88-vdW": [-0.82, 0.09, 13.0, 13.1, 13.1], "RPBE": [-0.97, 0.0, 13.0, 13.1, 13.1], "log10_prefactor": 13.2}, {"step": "CH3N(C)CH2CH2N(C)CH3* → CH3N(C)CH2CH2N(C)CH2* + H*", "rev-vdW-DF2": [0.36, 1.29, 0.7, 2.8, 4.4], "r²SCAN+rVV10": [0.3, 1.26, 1.0, 3.1, 4.6], "optB88-vdW": [0.45, 1.4, -0.4, 1.9, 3.6], "RPBE": [0.57, 1.51, -1.6, 1.0, 2.8], "bonds_at_the_saddle": "C–H 1.46 Å", "log10_prefactor": 14.2}, {"step": "CH3N(C)CH2CH2N(C)CH2* → CH3N(C)CH2CH2NC* + CH2*", "rev-vdW-DF2": [-0.48, 0.84, 4.9, 6.3, 7.4], "r²SCAN+rVV10": [-0.69, 4.4, 5.9, 7.0], "optB88-vdW": [-0.47, 0.83, 5.0, 6.4, 7.4], "RPBE": [-0.67, 0.75, 5.9, 7.2, 8.1], "bonds_at_the_saddle": "N–C 2.00 Å", "log10_prefactor": 13.7}, {"step": "CH3N(C)CH2CH2NC* → CH3N(C)CH2CHNC* + H*", "rev-vdW-DF2": [0.01, 1.34, 1.1, 3.2, 4.7], "r²SCAN+rVV10": [0.01, 1.43, 0.1, 2.4, 4.1], "optB88-vdW": [0.11, 1.41, 0.3, 2.6, 4.2], "RPBE": [1.56, -1.3, 1.3, 3.1], "bonds_at_the_saddle": "C–H 1.72 Å", "log10_prefactor": 15.0}, {"step": "CH3N(C)CH2CHNC* → CH3N(C)CH2CH* + CN*", "rev-vdW-DF2": [-0.22, 4.4, 5.9, 7.0], "r²SCAN+rVV10": [-0.53, 0.77, 5.5, 6.9, 7.8], "optB88-vdW": [0.92, 3.9, 5.5, 6.7], "RPBE": [-0.14, 1.03, 2.7, 4.5, 5.8], "bonds_at_the_saddle": "N–C 1.90 Å", "log10_prefactor": 13.6}, {"step": "CH3N(C)CH2CH* → CH3N(C)CH2C* + H*", "rev-vdW-DF2": [-0.66, 0.09, 12.8, 12.9, 13.0], "r²SCAN+rVV10": [-0.7, 12.5, 12.6, 12.7], "optB88-vdW": [-0.65, 12.6, 12.7, 12.8], "RPBE": [-0.65, 12.5, 12.6, 12.7], "bonds_at_the_saddle": "C–H 1.54 Å", "log10_prefactor": 13.7}, {"step": "CH3N(C)CH2C* → CH3NC* + CH2C*", "rev-vdW-DF2": [-0.17, 1.04, 4.2, 6.0, 7.3], "r²SCAN+rVV10": [1.17, 2.8, 4.9, 6.3], "optB88-vdW": [-0.2, 0.95, 5.1, 6.8, 8.0], "RPBE": [-0.11, 0.98, 4.9, 6.6, 7.8], "bonds_at_the_saddle": "C–N 2.21 Å", "log10_prefactor": 15.2}, {"step": "CH3NC* → CH2NC* + H*", "rev-vdW-DF2": [0.14, 1.6, 3.4, 4.7], "r²SCAN+rVV10": [1.17, 1.3, 3.1, 4.5], "optB88-vdW": [0.17, 1.2, 0.9, 2.9, 4.2], "RPBE": [0.1, 1.34, -0.5, 1.6, 3.2], "bonds_at_the_saddle": "C–H 1.70 Å", "log10_prefactor": 13.5}, {"step": "CH2NC* → CN* + CH2*", "rev-vdW-DF2": [5.7, 6.9, 7.7], "r²SCAN+rVV10": [-0.77, 0.57, 6.8, 7.8, 8.5], "optB88-vdW": [-0.32, 5.2, 6.4, 7.3], "RPBE": [-0.07, 0.87, 3.6, 5.2, 6.2], "bonds_at_the_saddle": "N–C 1.79 Å", "log10_prefactor": 12.8}, {"step": "CH2C* → CHC* + H*", "rev-vdW-DF2": [-0.02, 0.9, 5.2, 6.7, 7.7], "r²SCAN+rVV10": [-0.06, 0.91, 5.2, 6.6, 7.7], "optB88-vdW": [0.0, 0.95, 4.7, 6.3, 7.4], "RPBE": [0.16, 0.97, 4.5, 6.1, 7.2], "bonds_at_the_saddle": "C–H 1.48 Å", "log10_prefactor": 14.6}, {"step": "CHC* → C2* + H*", "rev-vdW-DF2": [0.28, 1.3, 0.7, 2.9, 4.5], "r²SCAN+rVV10": [0.32, 1.34, 0.3, 2.6, 4.2], "optB88-vdW": [0.27, 1.33, 0.4, 2.6, 4.2], "RPBE": [0.35, 1.34, 0.2, 2.5, 4.1], "bonds_at_the_saddle": "C–H 1.62 Å", "log10_prefactor": 14.3}, {"step": "CH2* → CH* + H*", "times": "2", "rev-vdW-DF2": [-0.65, 0.05, 12.9, 12.9, 12.9], "r²SCAN+rVV10": [-0.65, 0.06, 12.8, 12.8, 12.9], "optB88-vdW": [-0.65, 0.06, 12.7, 12.8, 12.8], "RPBE": [-0.62, 0.06, 12.8, 12.8, 12.9], "bonds_at_the_saddle": "C–H 1.50 Å", "log10_prefactor": 13.3}, {"step": "Al* + Cl* → AlCl*", "times": "2", "rev-vdW-DF2": [-0.5, 0.47, 8.1, 9.0, 9.6], "r²SCAN+rVV10": [-0.5, 0.58, 6.9, 8.0, 8.8], "optB88-vdW": [-0.57, 0.42, 8.6, 9.4, 9.9], "RPBE": [-0.92, 0.36, 9.2, 9.9, 10.4], "bonds_at_the_saddle": "Al–Cl 2.60 Å", "log10_prefactor": 13.1}, {"step": "CH* → C* + H*", "times": "2", "rev-vdW-DF2": [-0.14, 0.9, 4.3, 5.9, 6.9], "r²SCAN+rVV10": [-0.25, 0.85, 4.9, 6.3, 7.3], "optB88-vdW": [-0.1, 0.95, 3.8, 5.4, 6.6], "RPBE": [0.11, 1.8, 3.8, 5.2], "bonds_at_the_saddle": "C–H 1.53 Å", "log10_prefactor": 13.8}, {"step": "CN* + H* → HCN*", "times": "2", "rev-vdW-DF2": [0.03, 1.0, 2.5, 4.3, 5.7], "r²SCAN+rVV10": [0.03, 1.07, 1.7, 3.7, 5.1], "optB88-vdW": [0.02, 1.03, 2.2, 4.1, 5.4], "RPBE": [0.11, 0.99, 2.5, 4.4, 5.7], "bonds_at_the_saddle": "C–H 1.41 Å", "log10_prefactor": 13.1}, {"step": "HCN* → HCN(g)", "times": "2", "rev-vdW-DF2": [2.29, 2.29, -6.8, -2.6, 0.3], "r²SCAN+rVV10": [2.67, 2.67, -10.8, -5.9, -2.5], "optB88-vdW": [2.17, 2.17, -5.5, -1.6, 1.2], "RPBE": [1.47, 1.47, 1.9, 4.6, 6.4], "log10_prefactor": 17.5}, {"step": "2 C* → C2*", "rev-vdW-DF2": [0.5, 1.68, -4.3, -1.2, 1.0], "r²SCAN+rVV10": [0.77, 1.94, -7.0, -3.5, -1.0], "optB88-vdW": [0.38, 1.67, -4.2, -1.1, 1.1], "RPBE": [0.2, 1.73, -4.9, -1.7, 0.6], "bonds_at_the_saddle": "C–C 2.00 Å", "log10_prefactor": 13.6}, {"step": "2 H* → H2*, with no saddle by assumption", "times": "7", "note": "Many starts of H2* fell apart as they relaxed on the learned potential PET-MAD, so the simulation lets it split and rejoin with no saddle, beside any path that has one. DFT didn't test that.", "reaction_energy_eV": {"rev-vdW-DF2": 1.43, "r²SCAN+rVV10": 1.67, "optB88-vdW": 1.3, "RPBE": 1.2}}, {"step": "H2* → H2(g)", "times": "7", "rev-vdW-DF2": [0.04, 0.04, 11.6, 11.5, 11.4], "r²SCAN+rVV10": [0.04, 0.04, 11.7, 11.6, 11.5], "optB88-vdW": [0.05, 0.05, 11.5, 11.4, 11.3], "RPBE": [0.0, 0.0, 12.1, 11.9, 11.8], "log10_prefactor": 11.9}, {"step": "Co* → Co(s)", "note": "r²SCAN+rVV10's energy is left out, since the adatom's borrowed change with spin wouldn't cancel against the solid's own. That functional's simulation still uses it.", "reaction_energy_eV": {"rev-vdW-DF2": -0.96, "optB88-vdW": -0.91, "RPBE": -0.7}}, {"step": "Co(s) + Al* → CoAl(s)", "reaction_energy_eV": {"rev-vdW-DF2": -0.65, "r²SCAN+rVV10": -0.53, "optB88-vdW": -0.62, "RPBE": -0.77}}]}, {"dose": "Al(C2H5)3", "sum": "3 Al(C2H5)3(g) + 2 AlCl* + 2 C2* → 2 AlCl(g) + 3 Al* + 11 C2H4(g) + 1/2 H2(g)", "steps": [{"step": "Al(C2H5)3(g) → Al(C2H5)3*", "times": "3", "rev-vdW-DF2": [-1.7, 0.0, 4.9, 4.8, 4.8], "r²SCAN+rVV10": [-1.89, 0.0, 4.9, 4.8, 4.8], "optB88-vdW": [-1.68, 0.0, 4.9, 4.8, 4.8], "RPBE": [-0.24, 0.0, 1.4, 1.2, 1.0]}, {"step": "Al(C2H5)3* → Al(C2H5)2* + C2H5*", "times": "3", "note": "Its lowest proposed path had no saddle. Any further barrier is the height of a pose on that path over the lowest one.", "rev-vdW-DF2": [-0.58, 0.0, 13.0, 12.8, 12.7], "r²SCAN+rVV10": [-0.84, 0.0, 13.0, 13.1, 13.1], "optB88-vdW": [-0.42, 0.05, 12.5, 12.4, 12.4], "RPBE": [-0.45, 0.28, 10.0, 10.4, 10.7], "log10_prefactor": 12.8}, {"step": "Al(C2H5)2* → Al(C2H5)* + C2H5*", "times": "3", "rev-vdW-DF2": [-0.44, 0.01, 12.4, 12.4, 12.4], "r²SCAN+rVV10": [-0.52, 0.02, 12.3, 12.3, 12.3], "optB88-vdW": [-0.36, 0.02, 12.3, 12.3, 12.4], "RPBE": [-0.45, 0.03, 12.2, 12.2, 12.3], "bonds_at_the_saddle": "Al–C 2.40 Å", "log10_prefactor": 12.5}, {"step": "Al(C2H5)* → Al* + C2H5*", "times": "3", "rev-vdW-DF2": [0.57, 1.26, -0.9, 1.3, 2.9], "r²SCAN+rVV10": [0.53, 1.35, -1.8, 0.6, 2.3], "optB88-vdW": [0.69, 1.35, -1.9, 0.5, 2.2], "RPBE": [1.09, 1.71, -5.8, -2.7, -0.5], "bonds_at_the_saddle": "Al–C 2.45 Å", "log10_prefactor": 12.4}, {"step": "C2H5* → C2H4* + H*", "times": "9", "rev-vdW-DF2": [0.17, 11.3, 11.5, 11.6], "r²SCAN+rVV10": [-0.82, 0.14, 11.6, 11.7, 11.8], "optB88-vdW": [-0.62, 0.28, 10.2, 10.5, 10.8], "RPBE": [-0.54, 0.32, 9.7, 10.1, 10.4], "bonds_at_the_saddle": "C–H 1.44 Å", "log10_prefactor": 13.0}, {"step": "AlCl* → AlCl(g)", "times": "2", "rev-vdW-DF2": [2.99, 2.99, -15.3, -9.9, -6.1], "r²SCAN+rVV10": [3.54, 3.54, -21.0, -14.6, -10.2], "optB88-vdW": [2.92, 2.92, -14.5, -9.2, -5.6], "RPBE": [2.64, 2.64, -11.4, -6.7, -3.4], "log10_prefactor": 16.5}, {"step": "C2* + H* → CHC*", "times": "2", "rev-vdW-DF2": [-0.28, 2.3, 4.2, 5.5], "r²SCAN+rVV10": [-0.32, 2.3, 4.2, 5.5], "optB88-vdW": [-0.27, 1.06, 1.8, 3.8, 5.2], "RPBE": [-0.35, 0.99, 2.5, 4.4, 5.7], "bonds_at_the_saddle": "C–H 1.62 Å", "log10_prefactor": 13.1}, {"step": "CHC* + H* → CH2C*", "times": "2", "rev-vdW-DF2": [0.02, 0.92, 3.8, 5.5, 6.7], "r²SCAN+rVV10": [0.06, 0.96, 3.3, 5.1, 6.4], "optB88-vdW": [0.0, 0.95, 3.4, 5.2, 6.5], "RPBE": [-0.16, 0.81, 4.9, 6.4, 7.5], "bonds_at_the_saddle": "C–H 1.48 Å", "log10_prefactor": 13.6}, {"step": "CH2C* + H* → CH2CH*", "times": "2", "rev-vdW-DF2": [0.51, 3.4, 5.1, 6.2], "r²SCAN+rVV10": [0.62, 1.01, 2.1, 4.0, 5.3], "optB88-vdW": [0.47, 0.86, 3.6, 5.2, 6.4], "RPBE": [0.46, 0.91, 3.1, 4.8, 6.0], "bonds_at_the_saddle": "C–H 1.58 Å", "log10_prefactor": 12.8}, {"step": "CH2CH* + H* → C2H4*", "times": "2", "rev-vdW-DF2": [0.2, 0.5, 7.4, 8.4, 9.1], "r²SCAN+rVV10": [0.22, 0.52, 7.3, 8.3, 9.0], "optB88-vdW": [0.18, 0.52, 7.3, 8.3, 9.0], "RPBE": [0.16, 0.51, 7.4, 8.3, 9.0], "bonds_at_the_saddle": "C–H 1.70 Å", "log10_prefactor": 12.8}, {"step": "C2H4* → C2H4(g)", "times": "11", "rev-vdW-DF2": [1.4, 1.4, 2.4, 5.0, 6.7], "r²SCAN+rVV10": [1.69, 1.69, -0.7, 2.4, 4.5], "optB88-vdW": [1.25, 1.25, 4.0, 6.3, 7.8], "RPBE": [0.61, 0.61, 10.8, 11.9, 12.6], "log10_prefactor": 17.2}, {"step": "2 H* → H2*, with no saddle by assumption", "times": "1/2", "values": "as above"}, {"step": "H2* → H2(g)", "times": "1/2", "values": "as above"}]}]}, "competing_reactions": {"fastest_steps_of_each_reactant_and_ligand": {"Co(tmeda)Cl2*": [{"step": "Co(tmeda)Cl2* → Co(tmeda)Cl* + Cl*", "values": "as above"}, {"step": "Co(tmeda)Cl2* + Al(C2H5)2* → Co(tmeda)Cl* + Al(C2H5)2Cl*", "note": "Its top isn't a converged saddle, but is held where a learned potential's was.", "rev-vdW-DF2": [-0.65, 7.8, 8.5, 9.0], "r²SCAN+rVV10": [8.9, 9.4, 9.8], "optB88-vdW": [0.36, 8.3, 8.9, 9.4], "RPBE": [-0.58, 0.91, 2.5, 4.1, 5.3], "log10_prefactor": 12.2}, {"step": "Co(tmeda)Cl2* → CoCl2* + tmeda*", "note": "Its top isn't a converged saddle, but is held where a learned potential's was.", "rev-vdW-DF2": [-0.27, 7.3, 8.4, 9.2], "r²SCAN+rVV10": [5.6, 7.0, 8.0], "optB88-vdW": [-0.23, 0.79, 6.5, 7.8, 8.6], "RPBE": [0.08, 0.87, 5.6, 7.0, 8.0], "log10_prefactor": 14.7}, {"step": "Co(tmeda)Cl2* → Co(tmeda)Cl2(g)", "rev-vdW-DF2": [2.05, 2.05, -2.2, 1.5, 4.0], "r²SCAN+rVV10": [5.5, 7.8, 9.4], "optB88-vdW": [2.04, 2.04, -2.1, 1.5, 4.0], "RPBE": [0.16, 0.16, 13.0, 13.1, 13.1], "log10_prefactor": 19.4}], "Al(C2H5)3*": [{"step": "Al(C2H5)3* → Al(C2H5)2* + C2H5*", "values": "as above"}, {"step": "Al(C2H5)3* → Al(C2H5)3(g)", "rev-vdW-DF2": [1.7, 1.7, 1.0, 4.0, 6.1], "r²SCAN+rVV10": [1.89, 1.89, -1.1, 2.3, 4.6], "optB88-vdW": [1.68, 1.68, 1.2, 4.2, 6.2], "RPBE": [0.24, 0.24, 13.0, 13.1, 13.1], "log10_prefactor": 18.9}, {"step": "Co(tmeda)Cl2* + Al(C2H5)3* → Co(tmeda)Cl* + Al(C2H5)3Cl*", "note": "Its top isn't a converged saddle, but is held where a learned potential's was.", "rev-vdW-DF2": [-0.57, 1.05, -0.5, 1.4, 2.8], "r²SCAN+rVV10": [-0.2, 1.7, 3.0], "optB88-vdW": [-0.42, 1.01, -0.1, 1.8, 3.1], "RPBE": [0.01, 1.55, -5.8, -2.9, -0.9], "log10_prefactor": 10.7}], "tmeda*": [{"step": "tmeda* → CH3N(CH3)CH2CHN(CH3)CH3* + H*", "rev-vdW-DF2": [-0.57, 0.58, 8.5, 9.4, 10.0], "r²SCAN+rVV10": [-0.8, 0.34, 11.0, 11.4, 11.7], "optB88-vdW": [-0.39, 6.9, 8.0, 8.8], "RPBE": [-0.23, 7.0, 8.1, 8.9], "bonds_at_the_saddle": "C–H 1.69 Å", "log10_prefactor": 14.5}, {"step": "tmeda* → CH3N(CH2)CH2CH2N(CH3)CH3* + H*", "rev-vdW-DF2": [-0.42, 0.62, 7.5, 8.4, 9.1], "r²SCAN+rVV10": [-0.71, 0.55, 8.3, 9.1, 9.7], "optB88-vdW": [-0.19, 0.75, 6.2, 7.3, 8.2], "RPBE": [-0.19, 0.8, 5.7, 6.9, 7.8], "bonds_at_the_saddle": "C–H 1.46 Å", "log10_prefactor": 13.9}, {"step": "tmeda* → tmeda(g)", "rev-vdW-DF2": [1.36, 1.36, 5.2, 7.5, 9.1], "r²SCAN+rVV10": [1.4, 1.4, 4.7, 7.1, 8.8], "optB88-vdW": [1.49, 1.49, 3.8, 6.4, 8.1], "RPBE": [0.0, 13.0, 13.1, 13.1], "log10_prefactor": 19.4}], "C2H5*": [{"step": "C2H5* → C2H4* + H*", "values": "as above"}, {"step": "C2H5* → CH3CH* + H*", "rev-vdW-DF2": [-0.45, 11.0, 11.4, 11.6], "r²SCAN+rVV10": [-0.55, 10.5, 11.0, 11.3], "optB88-vdW": [-0.34, 0.3, 10.6, 11.0, 11.3], "RPBE": [-0.37, 0.3, 10.7, 11.1, 11.4], "bonds_at_the_saddle": "C–H 1.65 Å", "log10_prefactor": 13.7}, {"step": "C2H5* → CH2* + CH3*", "rev-vdW-DF2": [0.01, 1.11, 1.3, 3.4, 4.8], "r²SCAN+rVV10": [-0.18, 1.2, 0.4, 2.6, 4.1], "optB88-vdW": [1.13, 1.1, 3.2, 4.6], "RPBE": [0.19, 1.2, 0.4, 2.6, 4.1], "bonds_at_the_saddle": "C–C 2.01 Å", "log10_prefactor": 13.1}]}, "the_precursor_alone": {"about": "One dose and purge of the precursor on the clean face at 400 °C, in rev-vdW-DF2's simulation.", "gases_given_off_less_taken_up_per_nm2": {"H2(g)": 17, "HCN(g)": 4.3, "Co(tmeda)Cl2(g)": -2.4, "tmeda(g)": 0.057, "C2H4(g)": 0.014, "AlCl3(g)": 0.0076}, "left_on_each_nm2": {"AlCl*": 4.8, "C2*": 4.2, "CCNC*": 0.42, "Co*": 0.3}, "one_of_its_routes": "2 CoAl(s) + Co(tmeda)Cl2(g) → 3 Co(s) + 2 AlCl* + 2 HCN(g) + 7 H2(g) + 2 C2*", "steps": [{"step": "Co(tmeda)Cl2(g) → Co(tmeda)Cl2*", "values": "as above"}, {"step": "Co(tmeda)Cl2* → Co(tmeda)Cl* + Cl*", "values": "as above"}, {"step": "Co(tmeda)Cl* → Co(tmeda)* + Cl*", "values": "as above"}, {"step": "Co(tmeda)* → Co(CH3N(CH2)CH2CH2N(CH3)CH3)* + H*", "values": "as above"}, {"step": "Co(CH3N(CH2)CH2CH2N(CH3)CH3)* → Co* + CH3N(CH2)CH2CH2N(CH3)CH3*", "values": "as above"}, {"step": "CH3N(CH2)CH2CH2N(CH3)CH3* → CH3N(CH)CH2CH2N(CH3)CH3* + H*", "values": "as above"}, {"step": "CH3N(CH)CH2CH2N(CH3)CH3* → CH3N(CH)CH2CH2N(CH2)CH3* + H*", "values": "as above"}, {"step": "CH3N(CH)CH2CH2N(CH2)CH3* → CH3N(C)CH2CH2N(CH2)CH3* + H*", "values": "as above"}, {"step": "CH3N(C)CH2CH2N(CH2)CH3* → CH3N(C)CH2CH2N(CH)CH3* + H*", "values": "as above"}, {"step": "CH3N(C)CH2CH2N(CH)CH3* → CH3N(C)CH2CH2N(C)CH3* + H*", "values": "as above"}, {"step": "CH3N(C)CH2CH2N(C)CH3* → CH3N(C)CH2CH2N(C)CH2* + H*", "values": "as above"}, {"step": "CH3N(C)CH2CH2N(C)CH2* → CH3N(C)CH2CH2NC* + CH2*", "values": "as above"}, {"step": "CH3N(C)CH2CH2NC* → CH3N(C)CH2CHNC* + H*", "values": "as above"}, {"step": "CH3N(C)CH2CHNC* → CH3N(C)CH2CH* + CN*", "values": "as above"}, {"step": "CH3N(C)CH2CH* → CH3N(C)CH2C* + H*", "values": "as above"}, {"step": "CH3N(C)CH2C* → CH3NC* + CH2C*", "values": "as above"}, {"step": "CH3NC* → CH2NC* + H*", "values": "as above"}, {"step": "CH2NC* → CN* + CH2*", "values": "as above"}, {"step": "CH2C* → CHC* + H*", "values": "as above"}, {"step": "CHC* → C2* + H*", "values": "as above"}, {"step": "CH2* → CH* + H*", "times": "2", "values": "as above"}, {"step": "CH* → C* + H*", "times": "2", "values": "as above"}, {"step": "CN* + H* → HCN*", "times": "2", "values": "as above"}, {"step": "HCN* → HCN(g)", "times": "2", "values": "as above"}, {"step": "2 C* → C2*", "values": "as above"}, {"step": "2 H* → H2*, with no saddle by assumption", "times": "7", "values": "as above"}, {"step": "H2* → H2(g)", "times": "7", "values": "as above"}, {"step": "Co* → Co(s)", "values": "as above"}, {"step": "CoAl(s) → Co(s) + Al*", "times": "2", "reaction_energy_eV": {"rev-vdW-DF2": 0.65, "r²SCAN+rVV10": 0.53, "optB88-vdW": 0.62, "RPBE": 0.77}}, {"step": "Al* + Cl* → AlCl*", "times": "2", "values": "as above"}]}, "by_thermodynamics": {"about": "Each reactant's most favourable overall reaction by itself or with the film, whatever its rate, among the calculated solids and this network's gases, by rev-vdW-DF2's free energy at 300 °C.", "Co(tmeda)Cl2": {"reaction": "8/3 CoAl(s) + Co(tmeda)Cl2(g) → 2/3 AlCl3(s) + 2 AlN(s) + 11/3 Co(s) + 2 C(s) + 4 CH4(g)", "electronic energy, and free energy at 200, 300 and 400 °C with each gas at 1 bar, in eV": {"rev-vdW-DF2": [-7.32, -9.41, -9.76, -10.1], "r²SCAN+rVV10": [-7.57, -9.66, -10.01, -10.35], "optB88-vdW": [-7.86, -9.95, -10.3, -10.64], "RPBE": [-6.34, -8.43, -8.78, -9.12]}, "agreement": "The functionals agree on the sign at 300 °C, where they differ by up to 1.52 eV, or 16% of its mean size."}, "Al(C2H5)3": {"reaction": "Al(C2H5)3(g) → 1/4 Al4C3(s) + 3/2 C(s) + 15/4 CH4(g)", "electronic energy, and free energy at 200, 300 and 400 °C with each gas at 1 bar, in eV": {"rev-vdW-DF2": [-2.5, -4.0, -4.27, -4.53], "r²SCAN+rVV10": [-2.67, -4.17, -4.44, -4.7], "optB88-vdW": [-2.47, -3.97, -4.24, -4.5], "RPBE": [-2.22, -3.72, -3.99, -4.25]}, "agreement": "The functionals agree on the sign at 300 °C, where they differ by up to 0.45 eV, or 11% of its mean size."}}, "decomposition_in_the_gas": {"method": "Single points in Gaussian bases in our DFT code, on PBE0-D3(BJ) structures, for the single steps that a search with the learned potential OrbMol-v2 found likeliest. Saddles have transition-state theory's rates, and bonds that break without one a ceiling, from rejoining at every collision. The rates are for 10 Pa of the vapour in 100 Pa of N2, and are forward ones alone, so less is lost where the products rejoin. Surfaces, chains and routes of several steps aren't counted, and can be far faster. Against 5 measured rates of silanes' and aluminium alkyls' eliminations at high pressure, the rates were off by a mean factor of 18.1 in ωB97M-V, 19.8 in PBE0-D3(BJ) and 86.0 in r²SCAN-D4. As free-energy barriers, in ωB97M-V, 8 differences between them of over 0.2 eV (0.68 on average) were 29% off, and 100% had the right sign. So ωB97M-V missed our pass mark (tenfold, with differences under 50% off and 85% right in sign). No transition metal's rate was checked, nor the slowing at low pressure. These rates aren't in the simulation.", "Co(tmeda)Cl2": {"fastest_at_400_°C": "Co(tmeda)Cl2 → CoCl2 + tmeda", "doubts": ["Some of these results are doubtful; see the notes after them."], "log10 of a ceiling on the calculated channels' forward rate per second at 200, 300 and 400 °C": {"ωB97M-V": [-4.8, -0.8, 2.1], "PBE0-D3(BJ)": [-4.5, -0.5, 2.3], "r²SCAN-D4": [-4.4, -0.4, 2.4], "ωB97M(2)": [-6.2, -1.9, 1.1], "CCSD(T)": [-8.2, -3.5, -0.3]}, "notes_on_the_results": {"doubts": ["ωB97M-V's energy of Co(tmeda)Cl2 → CoCl2 + tmeda is 30 kJ/mol below CCSD(T)'s 259 (both electronic), so the main value is unsure."]}}, "Al(C2H5)3": {"fastest_at_400_°C": "Al(C2H5)3 → AlH(C2H5)2 + C2H4", "log10 of the calculated channels' forward rate per second at 200, 300 and 400 °C": {"ωB97M-V": [-1.5, 1.0, 2.8], "PBE0-D3(BJ)": [-0.8, 1.6, 3.3], "r²SCAN-D4": [0.5, 2.6, 4.2], "ωB97M(2)": [-2.0, 0.6, 2.4], "CCSD(T)": [-1.8, 0.8, 2.6]}}}}, "simulated_growth": {"about": "Simulated every 25 °C. Growth is the metal's atoms a nm² in the last cycle, and counts from 0.15. It's unlimited, as in chemical vapour deposition, if it's over 30 or if a dose of the precursor by itself still deposits over a quarter as much after 200 to 1,900 s of it, on the shared steps, which lack any traps or routes that this cycle's add. That deposit may then still be changing, by tenfold or more. What one reactant deposits otherwise is named at about that share, and etching is a net loss of the metal. Such rates assume an endless supply of gas. Self-limited growth needn't be saturated, since the cycle may clear the residues that stop a reactant by itself. A window is where growth is self-limited, the metal's share of the deposit is within 9 at.% of the film's, the precursor doesn't go on depositing with its residues, and no foreign solid is named. One is named only if it's favoured at the end of every dose (in unlimited growth, of the precursor's), among the elements and the incomplete set of compounds, nearly all binary, that were calculated. The face also has to hold over one atom a nm² of each of its foreign elements, even if only in whole ligands, so a solid may be favoured within a window too. Of several, the one that gains most for each of its atoms is named, though another may be more stable. All four functionals put every checked deposition from a halide, a carbonyl or RuO4 too far uphill, by about half of its enthalpy's mean size, so a lack of growth, or etching, may be false even where they agree.", "doubt": "The precursor's carbon has no sink in the model's main runs, so any that stays shuts the face, and limits the growth by assumption. A lack of deposition by the precursor alone, or a window's upper end, is therefore no sign that it's stable. In the other limit, if its carbon can also become graphite with no barrier, which may be too easy, the precursor alone first goes on depositing at 500 °C in rev-vdW-DF2. Only bare C atoms and chains become graphite, so any other fragments can jam the face, and delay that by over 100 K.", "rev-vdW-DF2": {"outcomes": {"50 to 200 °C": "no growth of CoAl, with solid C favoured", "225 to 275 °C": "no growth of CoAl, with solid C favoured; the co-reactant by itself, from the clean face, goes on depositing its own metal", "300 to 650 °C": "the cycles deposit an excess of the co-reactant's metal, with solid C favoured; the co-reactant by itself, from the clean face, goes on depositing its own metal"}, "°C": [100, 150, 200, 250, 300, 350, 400], "Co in a cycle": [0, 0.0057, 0, 0, 0, 0, 0], "Al in a cycle": [0.0055, 0.069, 0.037, 0.37, 2.4, 13, 76], "Co from the precursor alone, with no sink for its carbon": [0, 0, 0.022, 0, 0, 0, 0], "Co from the precursor alone, if its residues can form solids, and its carbon graphite, with no barrier": [0, 0, 0.0055, 0.0067, 0, 0, 0], "atoms from Al(C2H5)3 alone, in one dose after a long exposure of the clean face": [0, 0.018, 0.054, 0.61, 4.3, 23, 91], "still_changing_in_the_last_cycle": "125 to 200 and 400 °C", "C left in broken ligands by its first dose": [13, 13, 13, 11, 12, 11, 9.6], "at_275_°C_where_the_cycles_give_no_growth": {"left_on_each_nm2": {"AlCl*": 5.0, "C2*": 3.2, "Al(C2H5)*": 1.6}}}, "r²SCAN+rVV10": {"outcomes": {"50 to 200 °C": "no growth of CoAl, with solid C favoured", "225 to 250 °C": "no growth of CoAl, with solid C favoured; the co-reactant by itself, from the clean face, goes on depositing its own metal", "275 to 650 °C": "the cycles deposit an excess of the co-reactant's metal, with solid C favoured; the co-reactant by itself, from the clean face, goes on depositing its own metal"}, "°C": [100, 150, 200, 250, 300, 350, 400], "Co in a cycle": [0, 0, 0, 0.0081, 0, 0, 0], "Al in a cycle": [0, 0.022, 3.7, 23, 120], "Co from the precursor alone, with no sink for its carbon": [0, 0, 0, 0.0057, 0.013, 0, 0], "Co from the precursor alone, if its residues can form solids, and its carbon graphite, with no barrier": [0, 0, 0, 0.0057, 0.018, 0.026, 0.0052], "atoms from Al(C2H5)3 alone, in one dose after a long exposure of the clean face": [0, 0, 0.056, 0.58, 5.0, 33, 170], "still_changing_in_the_last_cycle": "200 and 250 °C", "C left in broken ligands by its first dose": [13, 13, 13, 13, 13, 11, 9.8], "at_250_°C_where_the_cycles_give_no_growth": {"most_limiting_step": "None was confirmed. Making Co(CH3N(CH2)CH2CH2N(CH3)CH3)* → Co* + CH3N(CH2)CH2CH2N(CH3)CH3* ten times faster both ways raises the growth a few cycles later from 0.0076 to 0.042, the most of 27 tried that pile up no residue, but that gain fades. Over the last 20 of 200 more cycles the mean growth is 5.4e-09 with that haste, and 0.0015 without. No other step was followed so long."}}, "optB88-vdW": {"outcomes": {"50 to 275 °C": "no growth of CoAl, with solid C favoured", "300 to 325 °C": "no growth of CoAl, with solid C favoured; the co-reactant by itself, from the clean face, goes on depositing its own metal", "350 to 650 °C": "the cycles deposit an excess of the co-reactant's metal, with solid C favoured; the co-reactant by itself, from the clean face, goes on depositing its own metal"}, "°C": [100, 150, 200, 250, 300, 350, 400], "Co in a cycle": [0, 0.0079, 0, 0, 0, 0, 0], "Al in a cycle": [0, 0.0084, 0.085, 0.025, 0.16, 1.2, 8.6], "Co from the precursor alone, with no sink for its carbon": [0, 0.0088, 0, 0, 0, 0, 0], "Co from the precursor alone, if its residues can form solids, and its carbon graphite, with no barrier": [0, 0.0092, 0, 0, 0, 0, 0], "atoms from Al(C2H5)3 alone, in one dose after a long exposure of the clean face": [0, 0, 0.023, 0.036, 0.29, 1.8, 8.7], "still_changing_in_the_last_cycle": "125 to 150, 250 and 375 °C", "C left in broken ligands by its first dose": [12, 12, 12, 12, 11, 9.9, 9.0], "at_325_°C_where_the_cycles_give_no_growth": {"left_on_each_nm2": {"AlCl*": 4.7, "C2*": 4.4, "Al(C2H5)*": 1.9}, "most_limiting_step": "The face is still slowly filling with C, of which the doses remove less than they bring."}}, "RPBE": {"outcomes": {"50 to 425 °C": "no growth of CoAl, with solid C favoured", "450 to 500 °C": "no growth of CoAl, with solid C favoured; the co-reactant by itself, from the clean face, goes on depositing its own metal", "525 to 650 °C": "the cycles deposit an excess of the co-reactant's metal, with solid C favoured; the co-reactant by itself, from the clean face, goes on depositing its own metal"}, "°C": [100, 150, 200, 250, 300, 350, 400], "Co in a cycle": [0, 0, 0, 0, 0, 0, 0], "Al in a cycle": [0, 0.0057, 0, 0, 0, 0.048, 0.1], "Co from the precursor alone, with no sink for its carbon": [0, 0.012, 0, 0.0051, 0.0062, 0.0078, 0.0068], "Co from the precursor alone, if its residues can form solids, and its carbon graphite, with no barrier": [0, 0.012, 0.017, 0.017, 0, 0, 0.029], "atoms from Al(C2H5)3 alone, in one dose after a long exposure of the clean face": [0, 0, 0, 0, 0.021, 0.045, 0.096], "still_changing_in_the_last_cycle": "300 and 350 to 400 °C", "C left in broken ligands by its first dose": [0.23, 0.8, 0.96, 0.78, 0.63, 0.53], "at_400_°C_where_the_cycles_give_no_growth": {"left_on_each_nm2": {"Al*": 13, "C2*": 4.3, "Al(C2H5)*": 3.7, "C*": 0.14}, "most_limiting_step": "C2H2* → C2H2(g), in the dose and purge of Al(C2H5)3. Its barrier on the bare face is 2.31 eV. Made ten times faster both ways, it raises the growth a few cycles later from 5.7e-07 to 0.00076, the most of 4 tried that pile up no residue. Over the last 20 of 200 more cycles the mean growth is 0.00076 with that haste, and 5.7e-07 without."}}, "rev-vdW-DF2, if every adsorbate crowds every other": {"50 to 650 °C": "no growth of CoAl, with solid C favoured"}, "rev-vdW-DF2, if a metal atom can join or leave the film with one halogen, as at a kink": {"50 to 200 °C": "no growth of CoAl, with solid C favoured", "225 to 275 °C": "no growth of CoAl, with solid C favoured; the co-reactant by itself, from the clean face, goes on depositing its own metal", "300 to 650 °C": "the cycles deposit an excess of the co-reactant's metal, with solid C favoured; the co-reactant by itself, from the clean face, goes on depositing its own metal"}}, "one_simulated_cycle": {"about": "Cycle 100 of rev-vdW-DF2's simulation at 400 °C, on each nm². Only the largest amounts are given.", "doses": [{"dose": "Co(tmeda)Cl2", "gases_given_off_less_taken_up": {"H2(g)": 0.018, "C2H4(g)": 0.013, "C2H2(g)": 0.0064}, "left_after_its_purge": {"Al*": 14, "C2*": 4.6, "Al(C2H5)*": 3.4, "AlCl*": 2.0}, "change_in_solids": {}}, {"dose": "Al(C2H5)3", "gases_given_off_less_taken_up": {"H2(g)": 190, "C2H4(g)": 150, "C2H2(g)": 78, "Al(C2H5)3(g)": -76, "C2H6(g)": 0.049, "AlCl(g)": 0.017}, "left_after_its_purge": {"Al*": 14, "C2*": 4.6, "Al(C2H5)*": 3.5, "AlCl*": 2.0}, "change_in_solids": {"Al(s)": 76}}], "atoms_still_piling_up_in_each_cycle": {"H": 0.051, "C": 0.02}}, "simulated_window_up_to_400_°C": {"rev-vdW-DF2": "none", "r²SCAN+rVV10": "none", "optB88-vdW": "none", "RPBE": "none", "agreement": "No functional has one.", "rev-vdW-DF2, if every adsorbate crowds every other": "none", "rev-vdW-DF2, if a metal atom can join or leave the film with one halogen, as at a kink": "none"}}